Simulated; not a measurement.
{"molecule": "RuF3Cl", "what": "The cross section and rate for the ionisation of chlorotrifluororuthenium by electrons, with its polarisability, in the gas", "formula": "ClF3Ru", "about": "Each species is calculated as one molecule in vacuum, in its lowest form found. Molecules are chosen to fill series, and some have never been made.", "series": ["The ions of MF3Cl, in the gas", "The ions of RuF3X, in the gas", "The ions of RuFₙCl, in the gas", "The ions of RuF₄₋ₙClₙ, in the gas"], "method": {"structure": "The lowest form found of the neutral, a quintet, from starts that the learned potential OrbMol-v2 proposed. It was relaxed in ωB97X-D3(BJ), in PySCF.", "cross_section": "The binary-encounter-Bethe (BEB) model of Kim and Rudd (Phys. Rev. A 50, 3954), a formula with no fitted constant, on the binding and kinetic energies of Hartree–Fock orbitals from PySCF 2.15.1. Those are in def2-TZVP. The level with the largest share (84%) of the orbital that ωB97X-D3(BJ)'s ion lacks is moved to ωB97M-V's vertical ionisation energy, as is any that lies above that, and the others keep Hartree–Fock's energies, which are often too deep. The rates depend strongly on those levels, so they're rougher than the peak. It's the total over all the ions that a collision gives, but leaves out excitation followed by autoionisation. Orbitals of like energies are listed together. Atoms beyond Ne have that basis uncontracted, and SBKJC core potentials, after Huo and Kim (Chem. Phys. Lett. 319, 576). Ionisation from those cores is left out.", "on_G₀W₀'s_levels": "The same sum, on ωB97X-D3(BJ)'s orbitals in that basis, with their binding energies from PySCF's G₀W₀ (density-fitted, by analytic continuation), and with no level moved. Each estimates a band of the photoelectron spectrum, without spin–orbit coupling, though beyond about 20 eV a real band often breaks up into satellites. Levels that DFT puts deeper than 40 eV only keep DFT's energies, and are marked so. A level's make-up is Löwdin's, in the free atoms' orbitals. Each spin has levels of its own, which only roughly stand for the ion's multiplets.", "dipole_and_polarisability": "ωB97M-V without its VV10 term, in PySCF, with all electrons in x2c-TZVPPall and diffuse functions. The polarisability is the electronic part alone, from the dipole in small static fields."}, "checks_against_measurements": ["On 1 measured peak cross section of a transition metal's compound, BEB on Hartree–Fock's levels is off by 0.30 Å² (2.0%), but that is too few to judge. BEB on G₀W₀'s levels is off by 9.7%.", "The rates, and the cross sections away from the peak, aren't checked.", "On 23 measured first photoelectron bands of transition metals' compounds (mostly closed shells), G₀W₀ is off by a mean of 0.25 eV (2.6%) and at most 0.7 eV, which passes the limit of 5% that was set beforehand. Their deeper levels aren't checked.", "On 16 measured polarisabilities (of hydrides, halides, three metallocenes and OsO4), ωB97M-V is off by a mean of 0.31 Å³ (3.6%), which passes the limit of 6% that was set beforehand, as do its trends. It had no case like this one, so this counts as unchecked."], "doubts": ["Some of these results are doubtful; see the notes after them."], "vertical_ionisation_energy_eV": {"ωB97M-V": 11.97, "PBE0-D3(BJ)": 11.79, "r²SCAN-D4": 11.32, "B2GP-PLYP-D3(BJ)": 12.08, "CCSD(T)": 12.02}, "Hartree–Fock_orbitals_[binding_eV,kinetic_eV,electrons]": [[13.6, 29.0, 2], [13.7, 25.9, 1], [13.8, 31.2, 1, "moved to the ionisation energy"], [14.6, 43.1, 1], [15.3, 39.1, 1], [16.6, 89.9, 2], [17.0, 92.6, 1], [17.1, 80.2, 2], [17.6, 77.4, 2], [17.7, 83.6, 3], [18.1, 80.8, 2], [18.8, 80.6, 3], [19.0, 71.5, 1], [20.4, 78.3, 1], [21.1, 72.5, 1], [22.1, 75.5, 2], [22.6, 74.3, 1], [23.1, 71.7, 1], [30.5, 16.4, 2], [42.5, 106.4, 4], [43.3, 105.8, 2], [63.4, 61.1, 3], [72.0, 61.2, 3], [91.9, 38.0, 1], [99.0, 37.8, 1], [715.8, 1013.4, 6]], "BEB_cross_section_Å²": {"12 eV": 0.00112, "15 eV": 0.277, "20 eV": 1.51, "30 eV": 4.35, "50 eV": 7.35, "70 eV": 8.5, "100 eV": 8.96, "200 eV": 8.01, "500 eV": 5.2, "1000 eV": 3.29}, "its_peak": {"eV": 104, "Å²": 8.96}, "BEB_rate_coefficient_for_Maxwellian_electrons_m³_per_s": {"kT = 2 eV": {"value": 4.3e-17, "with_the_methods'_highest_and_lowest_ionisation_energies": [4.2e-17, 5.2e-17]}, "kT = 3 eV": {"value": 5.7e-16, "with_the_methods'_highest_and_lowest_ionisation_energies": [5.7e-16, 6.3e-16]}, "kT = 5 eV": {"value": 5.7e-15, "with_the_methods'_highest_and_lowest_ionisation_energies": [5.6e-15, 5.9e-15]}, "kT = 10 eV": {"value": 4.1e-14, "with_the_methods'_highest_and_lowest_ionisation_energies": [4.1e-14, 4.2e-14]}}, "on_G₀W₀'s_levels": {"G₀W₀_levels_[binding_eV,kinetic_eV,electrons,make-up]": [[12.1, 52.4, 2, "64% Cl 3p, 22% Ru 4d"], [12.5, 36.2, 1, "82% Cl 3p"], [12.8, 33.3, 1, "79% Cl 3p"], [12.8, 94.8, 1, "55% F 2p, 43% Ru 4d"], [13.0, 52.9, 1, "51% Cl 3p, 24% Ru 4d"], [13.5, 74.7, 1, "52% F 2p, 26% Cl 3p"], [13.8, 55.3, 1, "48% Cl 3p, 44% F 2p"], [14.0, 72.4, 1, "52% F 2p, 26% Ru 4d"], [14.2, 88.1, 1, "98% F 2p"], [14.8, 62.9, 1, "49% F 2p, 32% Cl 3p"], [14.8, 76.0, 2, "88% F 2p"], [15.1, 87.3, 2, "96% F 2p"], [15.3, 70.4, 1, "69% F 2p, 24% Ru 4d"], [15.7, 82.6, 3, "94% F 2p"], [15.9, 75.4, 1, "73% F 2p, 25% Ru 4d"], [16.3, 75.1, 1, "72% F 2p"], [16.5, 67.4, 1, "69% F 2p, 27% Ru 4d"], [17.1, 66.4, 1, "58% Ru 4d, 32% F 2p"], [17.5, 77.0, 2, "57% F 2p, 34% Ru 4d"], [17.7, 72.6, 1, "54% Ru 4d, 44% F 2p"], [18.1, 67.1, 1, "57% Ru 4d, 40% F 2p"], [18.4, 79.0, 1, "60% F 2p, 32% Ru 4d"], [25.9, 16.5, 2, "91% Cl 3s"], [35.9, 107.3, 3, "93% F 2s"], [36.6, 108.2, 3, "93% F 2s"], [57.0, 60.8, 3, "99% Ru 4p", "DFT's"], [60.3, 61.0, 3, "99% Ru 4p", "DFT's"], [80.8, 37.8, 1, "98% Ru 4s", "DFT's"], [83.7, 37.8, 1, "98% Ru 4s", "DFT's"], [674.3, 1012.9, 6, "100% F 1s", "DFT's"]], "BEB_cross_section_Å²": {"15 eV": 0.536, "20 eV": 2.62, "30 eV": 6.13, "50 eV": 9.58, "70 eV": 10.8, "100 eV": 11.2, "200 eV": 9.86, "500 eV": 6.3, "1000 eV": 3.95}, "its_peak": {"eV": 98, "Å²": 11.2}, "BEB_rate_coefficient_for_Maxwellian_electrons_m³_per_s": {"kT = 2 eV": 8e-17, "kT = 3 eV": 1e-15, "kT = 5 eV": 9e-15, "kT = 10 eV": 5.9e-14}, "agreement": "Its first level, at 12.11 eV, is 1% above ωB97M-V's vertical ionisation energy without its spin–orbit shift. Its peak is 25% above that on Hartree–Fock's levels, and its rate at kT = 3 eV is 74% above theirs."}, "in_ωB97M-V": {"dipole_moment_D": 0.97, "mean_polarisability_Å³": 8.5}, "atoms_in_ωB97X-D3(BJ)_Å": "Ru 0.000 0.000 0.000; F -0.385 -1.026 1.476; F -1.721 -0.184 -0.644; F 0.264 1.524 -0.992; Cl 2.136 -0.542 -0.007", "notes_on_the_results": {"doubts": ["The singlet of RuF3Cl lies too close to its quintet to be sure of its spin.", "In ωB97M-V, RuF3Cl⁺ at the neutral's structure is a mixture of spins (⟨S²⟩ is 4.21, against 3.75 for a pure quartet), and no energy is corrected for that.", "In r²SCAN-D4 and CCSD(T), RuF3Cl⁺ at the neutral's structure slid away from the electronic state that it started in."]}, "run_times": ["ωB97X-D3(BJ) relaxations of a neutral species, with its vibrations, and its single points in four functionals and with spin–orbit coupling, and its ions at that structure, its Hartree–Fock orbitals and its dipole in small fields, in PySCF (5 atoms): 1,394 s on 4 vCPUs (AMD EPYC).", "ωB97X-D3(BJ) single points of a neutral and its cation, with the neutral's Hartree–Fock orbitals and G0W0 levels, in PySCF (5 atoms): 114 s on 4 vCPUs (Intel Xeon)."]}